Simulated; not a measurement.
{"formula": "Na3La9O3(BO3)8", "space_group": "P-62m", "property": "phonon spectrum", "method": {"name": "harmonic phonons by finite displacements in r²SCAN", "program": "The DFT code for the forces and phonopy 4.13 for the interpolation, with our own scripts for the force constants and sums", "known_error": "In our tests of r²SCAN on insulators without moments, the highest optical frequency at Γ, without any longitudinal shift, was typically 1.3% from the measured one (91 crystals) and the entropy at 298 K 1.2% (62), with nine in ten within about 6 and 4%, but one soft polar mode was 30% too low."}, "notes": ["The force constants are from frozen waves at 4 distinct wavevectors, on a superlattice that is at least 17 Å across.", "The LO–TO splitting is from Born charges and ε∞ found by perturbation theory with r²SCAN.", "The optical frequencies at Γ are without the shift of the longitudinal modes.", "The sums over the modes are given whether or not the crystal survives to each temperature, and leave out anharmonicity and thermal expansion.", "An instability between the calculated wavevectors could be missed, as could a weak one to a uniform strain.", "The Debye temperature is that of a Debye spectrum with the same mean frequency, and can lie far from the usual one, which rests on the sound waves.", "The dispersion's lines are in the reciprocal axes of the conventional cell, and run from Γ up to the wave that doubles the primitive cell. A point with * is interpolated, which is least sure for the lowest branches, and can make a real mode imaginary. At ζ = 0 the longitudinal modes have their shift for that direction. Only the lowest and the highest modes are listed, and … stands for the rest.", "The remaining notes are on the crystal's structure and ground state.", "The gap in r²SCAN is typically 20 to 30% too narrow, by our tests."], "values": {"has_imaginary_modes": false, "highest_frequency_cm-1": 1386, "optical_frequencies_at_gamma_cm-1": [72, 72, 76, 76, 91, 95, 101, 101, 108, 108, 124, 124, 126, 126, 127, 127, 130, 132, 138, 146, 146, 148, 149, 152, 154, 157, 158, 158, 159, 164, 164, 167, 169, 169, 169, 176, 176, 177, 177, 182, 190, 197, 198, 198, 201, 201, 202, 202, 207, 207, 217, 217, 217, 217, 235, 235, 241, 241, 246, 246, 246, 250, 252, 253, 253, 256, 261, 261, 266, 266, 275, 275, 284, 284, 285, 287, 296, 306, 306, 311, 311, 322, 322, 335, 366, 386, 386, 419, 452, 452, 566, 566, 569, 569, 587, 587, 590, 590, 608, 608, 614, 614, 619, 619, 630, 630, 685, 685, 740, 742, 747, 760, 768, 775, 898, 908, 908, 912, 952, 956, 966, 974, 1165, 1165, 1211, 1211, 1249, 1249, 1267, 1267, 1283, 1283, 1302, 1302, 1308, 1308, 1353, 1353], "highest_longitudinal_frequency_at_gamma_cm-1": 1382, "frequencies_at_zone_boundary_cm-1": {"A": [44, 44, 67, 67, 87, 87, 89, 91, 91, 96, 96, 96, 106, 113, 115, 121, 121, 123, 126, 126, 140, 140, 140, 146, 152, 153, 153, 153, 153, 156, 156, 163, 166, 166, 171, 171, 177, 177, 178, 180, 186, 191, 193, 193, 198, 199, 199, 207, 207, 209, 211, 211, 221, 221, 222, 223, 223, 229, 229, 230, 234, 234, 234, 242, 242, 244, 248, 250, 251, 251, 266, 266, 272, 272, 282, 286, 288, 288, 291, 307, 307, 318, 318, 331, 347, 347, 363, 366, 366, 366, 448, 453, 453, 566, 566, 569, 569, 587, 587, 590, 590, 609, 609, 614, 614, 618, 618, 631, 631, 711, 712, 728, 730, 752, 759, 775, 781, 898, 908, 908, 912, 952, 956, 967, 974, 1165, 1165, 1210, 1210, 1251, 1251, 1265, 1265, 1290, 1290, 1295, 1295, 1313, 1313, 1348, 1348], "M": [59, 62, 64, 71, 75, 85, 88, 90, 94, 101, 105, 106, 108, 111, 113, 120, 121, 126, 129, 130, 134, 134, 141, 142, 148, 151, 152, 155, 156, 159, 159, 159, 161, 165, 167, 168, 168, 171, 174, 180, 180, 186, 188, 188, 192, 197, 201, 201, 202, 203, 207, 209, 209, 209, 210, 222, 223, 225, 230, 231, 236, 236, 238, 243, 244, 248, 250, 255, 267, 270, 270, 278, 279, 283, 283, 286, 294, 295, 296, 303, 304, 307, 312, 315, 331, 340, 362, 389, 389, 394, 402, 456, 466, 559, 562, 573, 576, 585, 586, 592, 592, 600, 608, 609, 617, 621, 627, 628, 637, 685, 685, 740, 744, 746, 759, 770, 771, 902, 906, 908, 911, 956, 961, 962, 968, 1164, 1186, 1203, 1223, 1248, 1249, 1263, 1267, 1282, 1294, 1295, 1303, 1310, 1346, 1365, 1385], "L": [69, 71, 73, 81, 83, 84, 86, 91, 92, 97, 97, 100, 104, 111, 113, 121, 122, 127, 130, 136, 141, 145, 146, 148, 148, 149, 152, 152, 154, 164, 165, 166, 167, 170, 170, 174, 174, 175, 176, 181, 182, 184, 185, 186, 193, 196, 198, 198, 202, 206, 207, 209, 209, 210, 211, 220, 221, 225, 226, 226, 232, 232, 237, 241, 241, 243, 247, 259, 259, 262, 265, 269, 271, 274, 282, 289, 290, 291, 294, 297, 307, 313, 320, 348, 357, 358, 364, 372, 387, 389, 392, 456, 461, 558, 561, 573, 576, 587, 587, 589, 590, 601, 606, 611, 615, 621, 626, 628, 638, 715, 715, 718, 720, 744, 757, 776, 777, 902, 906, 909, 910, 957, 961, 962, 966, 1163, 1185, 1202, 1219, 1249, 1253, 1261, 1263, 1284, 1292, 1302, 1316, 1321, 1324, 1347, 1360]}, "dispersion_cm-1": {"(ζ, 0, 0)": {"ζ = 0": [0, 0, 0, 72, 72, 76, 76, 91, 95, 101, 101, 108, 108, 124, 124, 126, 126, 127, 127, 130, 132, 138, "…", 1302, 1308, 1308, 1343, 1353, 1382], "ζ = 1/4*": [32, 39, 67, 71, 73, 82, 84, 86, 92, 99, 102, 103, 108, 119, 122, "…", 1307, 1309, 1345, 1359, 1383], "ζ = 1/2": [59, 62, 64, 71, 75, 85, 88, 90, 94, 101, 105, 106, 108, 111, 113, "…", 1303, 1310, 1346, 1365, 1385]}, "(ζ, ζ, 0)": {"ζ = 0": [0, 0, 0, 72, 72, 76, 76, 91, 95, 101, 101, 108, 108, 124, 124, 126, 126, 127, 127, 130, 132, 138, "…", 1302, 1308, 1308, 1343, 1353, 1382], "ζ = 1/3*": [65, 65, 69, 76, 76, 76, 82, 93, 93, 102, 102, 102, 102, 107, 108, 125, 125, 127, 132, 136, 136, 137, "…", 1292, 1299, 1299, 1310, 1357, 1357, 1386], "ζ = 1/2": [59, 62, 64, 71, 75, 85, 88, 90, 94, 101, 105, 106, 108, 111, 113, "…", 1303, 1310, 1346, 1365, 1385]}, "(0, 0, ζ)": {"ζ = 0": [0, 0, 0, 72, 72, 76, 76, 91, 95, 101, 101, 108, 108, 124, 124, 126, 126, 127, 127, 132, 133, 140, 146, 146, 148, "…", 1267, 1267, 1283, 1283, 1302, 1302, 1308, 1308, 1353, 1353], "ζ = 1/4*": [27, 27, 51, 75, 75, 78, 78, 95, 95, 96, 98, 108, 108, 112, 112, 128, 128, 128, 130, 132, 139, 140, 140, "…", 1266, 1266, 1286, 1286, 1299, 1299, 1310, 1310, 1350, 1350], "ζ = 1/2": [44, 44, 67, 67, 87, 87, 89, 91, 91, 96, 96, 96, 106, 113, 115, 121, 121, 123, 126, 126, 140, 141, 141, "…", 1265, 1265, 1290, 1290, 1295, 1295, 1313, 1313, 1348, 1348]}}, "density_of_states": {"bin_width_cm-1": 100, "percent_of_modes": [7, 26, 22, 8, 2, 6, 6, 5, 0, 5, 0, 2, 6, 4]}, "mean_frequency_cm-1": 444, "mean_frequency_by_element_cm-1": {"Na": 166, "La": 139, "B": 898, "O": 443}, "debye_temperature_of_the_mean_frequency_K": 852, "widest_gap_cm-1": 189, "branch_groups": [{"branches": 93, "range_cm-1": [0, 466], "kinetic_energy_percent": {"O": 56, "La": 29}}, {"branches": 4, "range_cm-1": [555, 579], "kinetic_energy_percent": {"O": 91}}, {"branches": 12, "range_cm-1": [585, 638], "kinetic_energy_percent": {"O": 91}}, {"branches": 6, "range_cm-1": [685, 760], "kinetic_energy_percent": {"B": 77, "O": 23}}, {"branches": 2, "range_cm-1": [768, 781], "kinetic_energy_percent": {"B": 78, "O": 22}}, {"branches": 4, "range_cm-1": [898, 912], "kinetic_energy_percent": {"O": 100}}, {"branches": 4, "range_cm-1": [952, 974], "kinetic_energy_percent": {"O": 100}}, {"branches": 4, "range_cm-1": [1163, 1225], "kinetic_energy_percent": {"B": 75, "O": 25}}, {"branches": 2, "range_cm-1": [1248, 1254], "kinetic_energy_percent": {"B": 75, "O": 25}}, {"branches": 10, "range_cm-1": [1261, 1386], "kinetic_energy_percent": {"B": 73, "O": 26}}], "zero_point_energy_meV_per_atom": 82.6, "vibrational_free_energy_meV_per_atom": {"50 K": 82, "100 K": 81, "200 K": 71, "298 K": 54, "600 K": -31, "1000 K": -197}, "vibrational_entropy_J_per_K_mol_atoms": {"50 K": 1.3, "100 K": 5.3, "200 K": 13.4, "298 K": 19.8, "600 K": 33.7, "1000 K": 45.4}, "isochoric_heat_capacity_J_per_K_mol_atoms": {"50 K": 3.2, "100 K": 8.7, "200 K": 14.5, "298 K": 17.5, "600 K": 21.9, "1000 K": 23.6}, "isochoric_specific_heat_at_298_K_J_per_g_K": 0.449, "mean_on_site_force_constant_N_per_m": {"Na": 41, "La": 199, "B": 620, "O": 274}, "rms_displacement_along_one_axis_at_298_K_Å": {"Na": 0.127, "La": 0.07, "B": 0.076, "O": 0.093}, "rms_displacement_along_one_axis_at_0_K_Å": {"Na": 0.07, "La": 0.032, "B": 0.053, "O": 0.06}, "rms_displacement_by_axis_at_298_K_Å": {"Na": {"c": 0.154, "perpendicular to c": 0.111}, "La": {"c": 0.071, "perpendicular to c": 0.069}, "B": {"c": 0.083, "perpendicular to c": 0.073}, "O": {"c": 0.107, "perpendicular to c": 0.086}}}, "structure": {"cell": {"a": 8.901, "c": 8.697}, "sites": [["Na", "3f", 0.3342, 0, 0], ["La", "3g", 0.2832, 0, 0.5], ["La", "6i", 0.652, 0, 0.2331], ["B", "2c", "1/3", "2/3", 0], ["B", "2e", 0, 0, 0.2081], ["B", "4h", "1/3", "2/3", 0.3227], ["O", "3g", 0.7427, 0, 0.5], ["O", "6i", 0.1552, 0, 0.2106], ["O", "6j", 0.1833, 0.6781, 0], ["O", "12l", 0.1794, 0.5134, 0.3169]], "relaxed_in": "r²SCAN", "starting_structure": "a measured one from the Crystallography Open Database"}, "ground_state": {"method": "r²SCAN", "program": "dft", "energy_above_hull_meV_per_atom": 0, "magnetic_order": "none"}, "notes_on_the_results": {"notes": ["The zone's boundary is listed only where a wave doubles the cell. The softest mode there has 74% of its kinetic energy on La and 21% on O, and moves the atoms mostly perpendicular to c."]}, "run_times": {"this_property": ["r²SCAN single point (47 atoms, 48 k-points): 57 s on 4 vCPUs (AMD EPYC).", "r²SCAN single point, 122 runs: from 30 s (47 atoms, 48 k-points) to 2.2 min (94 atoms, 24 k-points) on 16 vCPUs, summing to 2.3 h.", "r²SCAN DFPT permittivity and Born charges with their ground state (47 atoms, 3×3×3 k-mesh, further k-points of its own for the field's response): 9.3 min on 4 vCPUs (AMD EPYC 7R43).", "phonopy, phonon spectrum and thermal properties from given force constants (47 atoms): 10 s on 4 vCPUs (AMD EPYC).", "phonopy, phonon density of states from given force constants (47 atoms): 5 s on 4 vCPUs (AMD EPYC).", "phonopy, phonon dispersion from given force constants (47 atoms): 3 s on 4 vCPUs (AMD EPYC).", "Together these used 37 vCPU-hours."]}}